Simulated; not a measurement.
{"formula": "CuSeO3", "space_group": "P-1", "property": "magnetic ordering temperature, exchange couplings and magnons", "method": {"name": "r²SCAN+U (U = 3 eV on Cu) fit to collinear orders' energies, with a classical Monte Carlo", "program": "The DFT code and UppASD 6.0.2", "known_error": "Our tests had too few crystals with such spins to give its error."}, "notes": ["These values belong to the calculated collinear order, which may well not be the real one, and another order would have others.", "The couplings are from the energies of collinear orders, with the relaxed crystal held. 23 runs were made, in cells of up to 60 atoms. The k-meshes have 18 to 24 points.", "Without a U, this fit gave KCuF₃ five times its measured temperature, so with spins on Cu its temperatures may be far too high.", "The model leaves out anisotropy, which can hold a collinear order against a small gain.", "The Curie–Weiss temperature is much rougher than an ordering temperature, and can have the wrong sign where couplings compete.", "A coupling's neighbours are the number of such pairs that an atom of its first site has, on average.", "With the same couplings, quantum spins S would have mean-field and Curie–Weiss temperatures (S + 1)/S times as large as these classical ones.", "With a U the couplings and magnons may still be too strong. Classical spins order too low, which can hide that in the temperature.", "An element's sites are numbered as they come in the structure.", "The remaining notes are on the crystal's structure and ground state.", "In our tests on ten oxides and oxychlorides of divalent Cu, the gap in r²SCAN with a U missed measured ones by 0.4 eV on average, and was from 1.0 too narrow to 0.4 too wide.", "r²SCAN+U can choose the wrong magnetic order, or give one to a crystal that really has none."], "caution": "Some of these results are doubtful; see the notes after them.", "structure": {"cell": {"a": 4.727, "b": 8.826, "c": 10.677, "alpha": 65.92, "beta": 88.41, "gamma": 88.73}, "sites": [["Cu", "1a", 0, 0, 0], ["Cu", "1b", 0, 0, 0.5], ["Cu", "2i", 0.033, 0.6463, 0.3379], ["Cu", "2i", 0.4729, 0.9877, 0.2559], ["Se", "2i", 0.0238, 0.7569, 0.8331], ["Se", "2i", 0.421, 0.302, 0.8762], ["Se", "2i", 0.4532, 0.2715, 0.4756], ["O", "2i", 0.0639, 0.1923, 0.3318], ["O", "2i", 0.1221, 0.0708, 0.1457], ["O", "2i", 0.2046, 0.3996, 0.4933], ["O", "2i", 0.2265, 0.7039, 0.1585], ["O", "2i", 0.2847, 0.4381, 0.7263], ["O", "2i", 0.2982, 0.0795, 0.5744], ["O", "2i", 0.314, 0.7743, 0.3873], ["O", "2i", 0.3116, 0.1148, 0.8767], ["O", "2i", 0.3715, 0.7941, 0.8324]], "relaxed_in": "r²SCAN+U (U = 3 eV on Cu)", "starting_structure": "a measured one from the Crystallography Open Database"}, "values": {"neel_temperature_K": null, "mean_field_temperature_K": null, "curie_weiss_temperature_K": -42, "model_keeps_the_order": false, "magnon_bandwidth_meV": null, "mean_spins_with_what_they_induce_μB": {"Cu1": 1.0, "Cu2": 1.0, "Cu3": 1.0, "Cu4": 1.0}, "chief_couplings": [{"pair": "Cu2–Cu4", "distance_Å": 3.42, "neighbours": 2, "spins": "opposed", "J_meV": -1.33}, {"pair": "Cu2–Cu4", "distance_Å": 3.69, "neighbours": 2, "spins": "parallel", "J_meV": -4.34}, {"pair": "Cu3–Cu4", "distance_Å": 3.49, "neighbours": 1, "spins": "opposed", "J_meV": -3.89}, {"pair": "Cu1–Cu4", "distance_Å": 3.54, "neighbours": 2, "spins": "opposed", "J_meV": -3.22}, {"pair": "Cu1–Cu4", "distance_Å": 3.62, "neighbours": 2, "spins": "parallel", "J_meV": 1.1}, {"pair": "Cu2–Cu3", "distance_Å": 5.25, "neighbours": 2, "spins": "opposed", "J_meV": -6.05}, {"pair": "Cu1–Cu2", "distance_Å": 5.34, "neighbours": 2, "spins": "parallel", "J_meV": 1.27}]}, "ground_state": {"method": "r²SCAN+U", "program": "dft", "energy_above_hull_meV_per_atom": 0, "magnetic_order": "antiferromagnetic"}, "notes_on_the_results": {"notes": ["They are fitted to E = −Σ J e·e over pairs of unit vectors, so a positive J favours parallel spins. There are 16 couplings, out to 5.3 Å, which take in those of longer bonds. Of the couplings, 9 are too small to tell from none, and taken as none. The fit misses the energies by 0.68 meV per spin, where those energies span 11 meV per spin. So large a misfit could hide weak couplings that matter, so the results are rough.", "All of one atom's couplings add up to: Cu1 +11.2, Cu2 +8.63, Cu3 +9.94, Cu4 +5.21 meV. In such a sum each counts as positive where it favours this order. In the model, parallel spins lie 9.7 meV per spin above this order, with the structure held.", "Cooled in UppASD, the model ends in another collinear order, 2.2 meV per spin below this order. That gain is 34.0% of the cooled state's energy. In that state the Cu1–Cu4 pairs at 3.62 Å that are parallel in this order have a mean cosine of −1.00, and the Cu2–Cu4 pairs at 3.69 Å that are parallel in this order have a mean cosine of −1.00.", "In a classical Monte Carlo (UppASD) the cooled state orders at 26 K, against 56 K in mean field. Since that state isn't the collinear order that was calculated, neither of its temperatures is given as a value."]}, "run_times": {"this_property": ["r²SCAN+U single point, 23 runs (spin-polarised): from 15 s (30 atoms, 24 k-points) to 1.8 min (60 atoms, 18 k-points) on 16 vCPUs, summing to 17 min.", "UppASD, classical Heisenberg Monte Carlo temperature scan with the model's ground state (12 spins and 28 couplings per cell, supercells of some thousands of spins): 26 s on 16 vCPUs (Intel Xeon).", "Together these used 4.6 vCPU-hours."]}}